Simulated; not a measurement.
{"formula": "Ti5MnCo6", "space_group": "Cmmm", "property": "magnetic ground state among collinear orders", "method": {"name": "r²SCAN", "program": "dft", "known_error": "On metals of V to Ni other than oxides and halides in our tests, it told rightly whether a magnet has a net moment or is an antiferromagnet in 82 of 96, made strong magnets' net moments 14% too large on average, and gave moments to 13 of 22 that have no magnetic order. Its competing phases and elements may have used any of our builds. Put on one zero, their energies agreed within 0.13 meV per atom in nine of ten, but about one magnetic run in fifty ended in another state."}, "notes": ["The moments are spins alone, and a site's is that within a sphere whose radius is about 0.4 of its atom's shortest bond.", "A label such as Ti1 counts that element's sites, in the structure's order.", "The polarisation is averaged over about 0.1 eV.", "Moments that are too large can reverse the polarisation's sign, as they do in iron.", "r²SCAN puts the magnetic metals Cr, Fe and Co too low in energy beside many of their compounds, so one that has been made can seem unstable, most of all where that element is among its competing phases.", "In our tests r²SCAN made most magnetic metals' net moments too large, a few by over half. A weak moment can be several times too large, and even a large one may not be real."], "caution": "Some of these results are doubtful; see the notes after them.", "values": {"magnetic_order": "ferromagnetic", "kind_of_order_is_decided_in_this_method": true, "net_moment_μB_per_formula_unit": 8.66, "magnetisation_T": 0.64, "site_moments_μB": {"Ti1": -0.29, "Ti2": -0.33, "Ti3": -0.39, "Mn": 3.58, "Co1": 1.41, "Co2": 1.38}, "spin_polarisation_at_fermi_level_percent": 68, "list_of_orders": [{"order": "parallel spins", "energy_meV_per_magnetic_atom": 0}, {"order": "spins opposed in none of the Co1–Mn pairs at 2.59 Å, none of the Co2–Mn pairs at 2.59 Å, none of the Co1–Co1 pairs at 2.92 Å and all of the Co2–Co2 pairs at 2.94 Å", "energy_meV_per_magnetic_atom": 32}, {"order": "spins opposed in none of the Co1–Mn pairs at 2.59 Å, none of the Co2–Mn pairs at 2.59 Å, all of the Co1–Co1 pairs at 2.92 Å and none of the Co2–Co2 pairs at 2.94 Å", "energy_meV_per_magnetic_atom": 34}, {"order": "spins opposed in all of the Co1–Mn pairs at 2.59 Å, all of the Co2–Mn pairs at 2.59 Å, none of the Co1–Co1 pairs at 2.92 Å and all of the Co2–Co2 pairs at 2.94 Å", "energy_meV_per_magnetic_atom": 229}]}, "structure": {"cell": {"a": 4.201, "b": 12.599, "c": 5.938}, "sites": [["Ti", "2a", 0, 0, 0], ["Ti", "4i", 0, 0.3328, 0], ["Ti", "4j", 0, 0.3376, 0.5], ["Mn", "2d", 0, 0, 0.5], ["Co", "4l", 0, 0.5, 0.2456], ["Co", "8n", 0, 0.1686, 0.2501]], "relaxed_in": "r²SCAN", "starting_structure": "a calculated one from the Alexandria database"}, "ground_state": {"method": "r²SCAN", "program": "dft", "energy_above_hull_meV_per_atom": 3}, "notes_on_the_results": {"notes": ["By their coarse meshes of k-points, the list's energies can be several meV off.", "The opposed moments on Ti are too small to count in the order's name, and over 0.5 μB they would make it ferrimagnetic.", "This is the lowest state found from 19 collinear starts. The list's distances and energies, per Mn or Co atom, are from rougher runs with fewer k-points, on the structure relaxed from parallel spins. With the two compared states relaxed and with the full k-points, the best other state lies 30 meV per Mn or Co atom higher. The list leaves out further states, from +62 up."]}}